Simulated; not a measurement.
{"formula": "HfZrInC", "space_group": "R3m", "property": "orbital make-up of the electronic states", "method": {"name": "r²SCAN, with Löwdin's projections of the states", "program": "our DFT code", "known_error": "In our tests on 61 crystals, our DFT code and VASP agreed within 0.05 eV on a centre and 1 point on a share nine times in ten, but another choice of orbitals often changes a share by 10 to 60% of itself, and typically moves a centre by 0.1 eV, or by 0.3 for an early metal's d and 0.7 for a metal's p."}, "notes": ["Our DFT code projects the states on free atoms' orbitals, made orthogonal by Löwdin's method, and our own script averages over energy, so counts and shares are approximate.", "A shell's centre is the mean energy of the middle 80% of its filled states, over all its element's atoms, and its marks are the means around their 10% and 90% points. Its count includes its share of the bonds, so a formally empty shell has one too.", "Energies are from the Fermi level, and states are counted down to −17 eV. A shell may have gaps between its marks, so its centre is a mean and needn't be a level. Weight in a distant band can pull a mark far out, and the centre too.", "Densities of states are of both spins, and are converged to about 5%, except beside narrow peaks and in dips. Those at the Fermi level are averaged over about 0.1 eV, so beside a steep edge they take in its tail.", "The rest of the states lies in shells that aren't named, such as most elements' outer s, or in no orbital, as between the atoms. Most metals' empty p shells aren't projected on, so their neighbours' counts and shares take in part of that weight.", "These states are calculated without spin–orbit coupling, which would split Hf 5d and In 5p."], "structure": {"cell": {"a": 3.329, "c": 22.496}, "sites": [["Hf", "3a", 0, 0, 0], ["Zr", "3a", 0, 0, 0.2237], ["In", "3a", 0, 0, 0.4448], ["C", "3a", 0, 0, 0.6148]], "relaxed_in": "r²SCAN", "starting_structure": "a calculated one from the Alexandria database"}, "values": {"filled_shells": {"Hf 5d": {"electrons_per_atom": 2.9, "centre_eV": null, "lower_mark_eV": null, "upper_mark_eV": -0.6}, "Zr 4d": {"electrons_per_atom": 2.9, "centre_eV": -2.37, "lower_mark_eV": null, "upper_mark_eV": -0.5}, "In 5s": {"electrons_per_atom": 1.2, "centre_eV": -5.29, "lower_mark_eV": -7.9, "upper_mark_eV": -2.1}, "In 5p": {"electrons_per_atom": 2.2, "centre_eV": -2.4, "lower_mark_eV": null, "upper_mark_eV": -0.7}, "C 2p": {"electrons_per_atom": 3.3, "centre_eV": -3.45, "lower_mark_eV": -4.8, "upper_mark_eV": -2.4}}, "states_at_the_fermi_level_per_eV_per_atom": 0.23, "mean_states_per_eV_per_atom_in_ranges_from_the_fermi_level": {"−1.5 to 0 eV": 0.55, "−0.3 to 0 eV": 0.27, "0 to 0.3 eV": 0.25, "0 to 1.5 eV": 0.34}, "shares_at_the_fermi_level_percent": {"Zr 4d": 44, "Hf 5d": 30, "In 5p": 14, "In 5s": 4, "C 2p": 3, "the rest": 5}, "states_at_the_fermi_level_per_eV_per_atom_of_its_element": {"Hf 5d": 0.27, "Zr 4d": 0.39, "In 5s": 0.034, "In 5p": 0.13, "C 2p": 0.031}}, "ground_state": {"method": "r²SCAN", "program": "our DFT code", "energy_above_hull_meV_per_atom": 21, "magnetic_order": "none"}, "notes_on_the_results": {"notes": ["Part of Hf 5d lies far down, among the s bands, which pull its lower mark down to −8.0 eV, and can pull its centre too, which comes out at −2.77 eV, so neither is given as a value.", "Part of Zr 4d lies far down, among the s bands, which pull its lower mark down to −6.9 eV, so that isn't given as a value.", "Part of In 5p lies far down, among the s bands, which pull its lower mark down to −6.5 eV, so that isn't given as a value.", "Within 1.5 eV of the Fermi level the density of states, per eV and atom and averaged over about 0.1 eV, is highest (1.00) at −0.75 eV. It stays above half of that from −1.88 to −0.53 eV, which reaches beyond those 1.5 eV. Within 1.5 eV of the Fermi level it is lowest (0.22) at +0.05 eV."]}, "run_times": {"this_property": ["Our DFT code, r²SCAN single point with density of states (4 atoms, 12×12×12 k-mesh, 23×23×23 k-mesh for the density of states): 57 s on 16 vCPUs (Intel Xeon)."]}}